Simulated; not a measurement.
{"formula": "C4H10N4Si", "space_group": "P2_1", "property": "Bader charges", "method": {"name": "r²SCAN+rVV10, with Bader's analysis of the density", "program": "our DFT code", "known_error": "In our tests on over 100 crystals, our DFT code's and VASP's mean charges of an element differed by 0.01 e in the median, and by about 0.3 e at most, in perchlorates, where our DFT code's match a calculation with all the electrons."}, "notes": ["Sites are numbered by element in the order of the structure's list, and are given only where an element's atoms differ by 0.05 e or more.", "A Bader charge is not an oxidation state: in a salt it's usually smaller, and in an alloy it also counts how the atoms share the space.", "Our own script averages the atoms' charges, and gives any maximum of the density on a bond between two like atoms of a non-metal or metalloid to those atoms.", "The remaining notes are on the crystal's structure and ground state.", "In a crystal of molecules, the gap in r²SCAN+rVV10 was typically 35 to 45% narrower than by G₀W₀ in our tests."], "values": {"mean_charges_e": {"Si": 2.98, "C": -0.37, "N": -0.52, "H": 0.06}, "charges_of_unlike_sites_e": {"C1": -0.85, "C2": -0.84, "C3": -0.83, "C4": 1.05, "N1": -1.11, "N2": -0.74, "N3": -0.13, "N4": -0.12, "H1": 0.05, "H2": 0.06, "H3": 0.05, "H4": 0.06, "H5": 0.04, "H6": 0.05, "H7": 0.05, "H8": 0.03, "H9": 0.04, "H10": 0.18}, "mean_basin_volumes_Å3": {"Si": 4.4, "C": 13.3, "N": 14.1, "H": 7.0}}, "structure": {"cell": {"a": 5.889, "b": 10.389, "c": 6.333, "beta": 104.61}, "sites": [["Si", "2a", 0.0648, -0.0021, 0.1986], ["C", "2a", 0.0807, 0.3439, 0.7688], ["C", "2a", 0.1077, 0.644, 0.7802], ["C", "2a", 0.2065, -0.0009, 0.9688], ["C", "2a", 0.4523, 0.915, 0.5547], ["N", "2a", 0.3146, 0.0064, 0.4387], ["N", "2a", 0.3709, 0.4687, 0.3024], ["N", "2a", 0.4023, 0.5969, 0.3329], ["N", "2a", 0.4117, 0.1207, 0.5135], ["H", "2a", -0.0016, 0.2306, 0.2225], ["H", "2a", 0.036, 0.7618, 0.2327], ["H", "2a", 0.141, 0.3414, 0.6193], ["H", "2a", 0.0736, -0.0058, 0.8138], ["H", "2a", 0.1683, 0.6419, 0.6308], ["H", "2a", 0.2331, 0.3321, 0.9075], ["H", "2a", 0.2595, 0.6499, 0.9207], ["H", "2a", 0.323, 0.9162, 0.9796], ["H", "2a", 0.3105, 0.0862, -0.0298], ["H", "2a", 0.4236, 0.813, 0.5319]], "relaxed_in": "r²SCAN+rVV10", "starting_structure": "a measured one from the Crystallography Open Database"}, "ground_state": {"method": "r²SCAN+rVV10", "program": "our DFT code", "energy_above_hull_meV_per_atom": 299, "magnetic_order": "none"}, "notes_on_the_results": {"notes": ["The basins leave out 2% of the cell, where the density is under 0.001 electrons per bohr³.", "The remaining notes are on the crystal's structure and ground state.", "Its volume ends 6% smaller than in the measured structure from which it began. The calculation leaves out thermal and zero-point expansion."]}, "run_times": {"this_property": ["Our DFT code, r²SCAN+rVV10 single point with Bader charges (38 atoms, 100 k-points): 28 s on 16 vCPUs (Intel Xeon)."]}}